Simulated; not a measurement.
{"formula": "Cu2HfS3", "space_group": "P2_1/m", "property": "band gap", "method": {"name": "HSE06, without phonons or spin–orbit coupling, but for the values that name the coupling", "program": "dft", "known_error": "In our tests on nine compounds of Cu with an early transition metal, HSE06 was usually too wide, by 0.3 eV on average, and in two such oxides of Ag it was within 0.25."}, "notes": ["HSE06's band edges were sought on its k-mesh, at points where the ground state's bands lie at or near their edges, and where its own levels pointed to a narrower gap. So a place that symmetry doesn't fix is usually taken from those bands, and is only rough.", "The change that spin–orbit coupling makes to the gap is from HSE06 made self-consistent with it.", "Coordinates of k are in the reciprocal axes of the conventional cell."], "values": {"band_gap_eV": 1.49, "gap_type": "indirect", "valence_top_at": "zone-boundary point k = (0.5, 0, 0)", "conduction_bottom_at": "near k = (0.19, 0, −0.41)", "least_direct_gap_eV": 1.53, "least_direct_gap_at": "near k = (0.19, 0, −0.41)", "band_gap_with_spin_orbit_eV": 1.49, "least_direct_gap_with_spin_orbit_eV": 1.53}, "structure": {"cell": {"a": 6.65, "b": 3.616, "c": 9.596, "beta": 98.03}, "sites": [["Cu", "2e", 0.0789, 0.25, 0.4152], ["Cu", "2e", 0.5926, 0.25, 0.08], ["Hf", "2e", 0.2455, 0.25, 0.7043], ["S", "2e", 0.575, 0.25, 0.8349], ["S", "2e", 0.727, 0.25, 0.4915], ["S", "2e", 0.9363, 0.25, 0.1788]], "relaxed_in": "r²SCAN+rVV10", "starting_structure": "a calculated one from the Alexandria database"}, "ground_state": {"method": "r²SCAN+rVV10", "program": "dft", "energy_above_hull_meV_per_atom": 93, "band_gap_eV": 0.81, "band_gap_with_spin_orbit_eV": 0.81, "magnetic_order": "none"}, "notes_on_the_results": {"notes": ["The remaining notes are on the crystal's structure and ground state.", "Another structure of this formula, one built by analogy with a form of Tl₂ZrS₃, in space group P2_1/m too but with its atoms arranged differently, lies 91 meV per atom below the crystal."]}, "run_times": {"this_property": ["HSE06 single point with band energies, 2 runs (12 atoms): 15 s (18 k-points, bands at 2 k-points) and 36 s (72 k-points, bands at 3 k-points) on 16 vCPUs (AMD EPYC).", "HSE06+SOC single point with band energies (12 atoms, 18 k-points, bands at 2 k-points): 99 s on 16 vCPUs (AMD EPYC).", "Together these used 40 vCPU-minutes."]}}